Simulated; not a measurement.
{"formula": "Ba2Ni5Si4", "space_group": "C2/m", "property": "electric field gradients and quadrupole couplings", "method": {"name": "r²SCAN", "program": "our DFT code", "known_error": "In our tests on 74 crystals, 83 quadrupole couplings of various elements lay typically 10% from the measured ones, and within 25% four times in five, though small ones can be far off."}, "notes": ["The gradients are for atoms at rest. Vzz is the tensor's principal value of largest size. A coupling is the size of eQVzz/h, for the isotope's tabulated quadrupole moment Q (Stone, IAEA, INDC(NDS)-0833, 2021). A site's number counts its element's sites in the structure's order."], "caution": "Some of these results are doubtful; see the notes after them.", "values": {"sites": {"Ba": {"Vzz_1e21_V_per_m2": -8.56, "asymmetry": 0.66, "Vzz_axis": "at 37° to its shortest bond (to Ni)", "isotope": "137Ba", "quadrupole_coupling_size_MHz": 48.9, "highest_NQR_line_MHz": 26.1}, "Ni1": {"Vzz_1e21_V_per_m2": -2.25, "asymmetry": 0.09, "isotope": "61Ni", "quadrupole_coupling_size_MHz": 8.83, "highest_NQR_line_MHz": 4.42}, "Ni2": {"Vzz_1e21_V_per_m2": -2.55, "asymmetry": 0.42, "isotope": "61Ni", "quadrupole_coupling_size_MHz": 9.98, "highest_NQR_line_MHz": 5.14}, "Ni3": {"Vzz_1e21_V_per_m2": -1.97, "asymmetry": 0.38, "isotope": "61Ni", "quadrupole_coupling_size_MHz": 7.71, "highest_NQR_line_MHz": 3.95}, "Si1": {"Vzz_1e21_V_per_m2": -2.97, "asymmetry": 0.06}, "Si2": {"Vzz_1e21_V_per_m2": -2.1, "asymmetry": 0.42}}}, "structure": {"cell": {"a": 12.304, "b": 3.959, "c": 9.407, "beta": 118.62}, "sites": [["Ba", "4i", 0.3251, 0, 0.356], ["Ni", "2a", 0, 0, 0], ["Ni", "4i", 0.1714, 0, 0.9331], ["Ni", "4i", 0.4539, 0, 0.8026], ["Si", "4i", 0.0252, 0, 0.2835], ["Si", "4i", 0.3634, 0, 0.9615]], "relaxed_in": "r²SCAN", "starting_structure": "a calculated one, made by putting other elements into a structure from the Materials Project or the Crystallography Open Database and relaxing it with the learned potential PET-OMat"}, "ground_state": {"method": "r²SCAN", "program": "our DFT code", "energy_above_hull_meV_per_atom": 8, "magnetic_order": "none"}, "notes_on_the_results": {"notes": ["The gradient at Ni1, Ni2 and Ni3 is less sure than the known error says. In our repeats of gradients over 0.3 × 10²¹ V/m² that passed our other checks, our DFT code's and VASP's sizes differed by over a quarter at 17 of 48 sites of Ni and 12 of 44 of Ir, against 4% of all others.", "At Ni1, Ni2, Ni3, Si1 and Si2, a coarser mesh of k-points may change the gradient by up to a quarter, or by 0.04 × 10²¹ V/m² where it is small."]}, "run_times": {"this_property": ["Our DFT code, r²SCAN single point with electric field gradients, 2 runs (11 atoms): 13 s (432 k-points) and 30 s (960 k-points) on 16 vCPUs (AMD EPYC)."]}}